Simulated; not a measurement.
{"formula": "Ni7UO2(BO4)2(BO3)2", "space_group": "Pnnm", "property": "effective masses", "method": {"name": "r²SCAN+U without spin–orbit coupling or phonons, as the bare bands' conductivity masses, averaged over each edge's carriers at 300 K", "program": "The DFT code and BoltzTraP2 26.3.1"}, "notes": ["A carrier's mass is the harmonic mean over directions.", "The distance to the next band is the least at one k-point, among the states within 0.1 eV of the edge.", "The moments are held in their order, which a real crystal may have lost at 300 K. Another order, even of nearly the same energy, can halve or double a heavy mass.", "Values are capped at 50 mₑ. A heavier mass is only rough, and the interpolation's noise can make it far too light.", "These masses can depend strongly on the U, and with the same U two codes differed by a quarter in one of our tests. Real carriers in such a crystal may hop as small polarons, which are left out.", "In reality an actinide's 5f bands are much changed by spin–orbit coupling and by correlation, which are left out, so the figures for any edge that is made of them are only a rough guide.", "Coordinates of k are in the reciprocal axes of the conventional cell.", "The remaining notes are on the crystal's structure and ground state.", "In our tests on oxides of divalent Mn or Ni, the gap in r²SCAN with a U was mostly too narrow, by up to 1.8 eV.", "With spin–orbit coupling a gap in r²SCAN+U is usually too narrow, so it needn't be nearer the real one than the gap without.", "r²SCAN+U can choose the wrong magnetic order, or give one to a crystal that really has none."], "caution": "Some of these results are doubtful; see the notes after them.", "values": {"electron_mass_mₑ": 38, "electron_masses_by_direction_mₑ": {"along a": 13, "along c": "over 50", "along b": "over 50"}, "electron_density_of_states_mass_mₑ": 12, "effective_density_of_conduction_states_at_300_K_per_cm3": 1e+21, "conduction_bottom_at": "zone-boundary point k = (0.5, 0.5, 0)", "distance_to_the_next_conduction_band_of_its_spin_eV": 0.07, "hole_mass_mₑ": 9.1, "hole_masses_by_direction_mₑ": {"along c": 5.7, "along a": 6.5, "along b": "over 50"}, "hole_density_of_states_mass_mₑ": 7.8, "effective_density_of_valence_states_at_300_K_per_cm3": 5.5e+20, "valence_top_at": "zone-boundary point k = (0.5, 0.5, 0.5)", "distance_to_the_next_valence_band_of_its_spin_eV": 0.01}, "structure": {"cell": {"a": 4.504, "b": 20.228, "c": 5.869}, "sites": [["Ni", "2a", 0, 0, 0], ["Ni", "4g", 0.4995, 0.2364, 0], ["Ni", "8h", 0.0035, 0.8706, 0.2514], ["U", "2c", 0, 0.5, 0], ["B", "4g", 0.0407, 0.3066, 0], ["B", "4g", 0.4312, 0.0879, 0], ["O", "4g", 0.2539, 0.914, 0], ["O", "4g", 0.2522, 0.6749, 0], ["O", "4g", 0.2794, 0.1522, 0], ["O", "4g", 0.29, 0.4308, 0], ["O", "8h", 0.2016, 0.2949, 0.1987], ["O", "8h", 0.2071, 0.5512, 0.2953]], "relaxed_in": "r²SCAN+U (U = 2.4 eV on Ni and 1 eV on uranium)", "starting_structure": "a measured one from the Crystallography Open Database"}, "ground_state": {"method": "r²SCAN+U", "program": "dft", "energy_above_hull_meV_per_atom": 0, "magnetic_order": "antiferromagnetic"}, "notes_on_the_results": {"notes": ["Electrons, whose edge lies at the zone-boundary point k = (0.5, 0.5, 0): 13.0 mₑ along a, 350 along c and over 100000 along b, with a harmonic mean of 37.6. Their density-of-states mass, with all bands and valleys, is 11.8 mₑ. At the edge's own wavevector, the next band of its spin lies 0.10 eV higher. Among the states within 0.1 eV of the edge, that vertical distance falls to about 0.07 eV.", "Holes, whose edge lies at the zone-boundary point k = (0.5, 0.5, 0.5): 5.70 mₑ along c, 6.50 along a and 5100 along b, with a harmonic mean of 9.10. Their density-of-states mass, with all bands and valleys, is 7.82 mₑ. At the edge's own wavevector, the next band of its spin lies 0.10 eV lower. Among the states within 0.1 eV of the edge, that vertical distance falls to about 0.01 eV.", "The gap of these bands, 1.10 eV, is well under HSE06's, 2.32, but HSE06 can overstate the gaps of such compounds, so either may be the nearer.", "The remaining notes are on the crystal's structure and ground state.", "The ground state's band edges weren't searched for again with spin–orbit coupling, so its gap with that may be too wide."], "on_the_method": {"known_error": "We have no test on magnets or on bands as narrow as its electrons' and holes', whose masses depend strongly on the functional and the U, and whose real carriers often hop as small polarons."}}, "run_times": {"this_property": ["r²SCAN+U single point with band energies, 9 runs (56 atoms, 100 k-points, spin-polarised): from 3.3 min (bands at 1 k-point) to 9.1 min (bands at 160 k-points) on 16 vCPUs, summing to 55 min.", "BoltzTraP2, band interpolation and Boltzmann transport (56 atoms, 24 bands, 280 irreducible k-points): 7 s on 4 vCPUs (AMD EPYC).", "Together these used 15 vCPU-hours."]}}